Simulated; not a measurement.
{"formula": "Ca2Ni4SnSi", "space_group": "P-3m1", "property": "electric field gradients and quadrupole couplings", "method": {"name": "r²SCAN", "program": "our DFT code", "known_error": "In our tests on 74 crystals, 83 quadrupole couplings of various elements lay typically 10% from the measured ones, and within 25% four times in five, though small ones can be far off."}, "notes": ["The gradients are for atoms at rest. Vzz is the tensor's principal value of largest size. A coupling is the size of eQVzz/h, for the isotope's tabulated quadrupole moment Q (Stone, IAEA, INDC(NDS)-0833, 2021). A site's number counts its element's sites in the structure's order.", "Spin–orbit coupling is left out, which can move the gradients at and beside Sn. In our tests it moved some heavy elements' by next to nothing, and Bi's in Bi₂Se₃ by over half."], "caution": "Some of these results are doubtful; see the notes after them.", "values": {"sites": {"Ca": {"Vzz_1e21_V_per_m2": -3.66, "asymmetry": 0.0, "Vzz_axis": "along c (towards a neighbouring Ni)", "isotope": "43Ca", "quadrupole_coupling_size_MHz": 3.61, "highest_NQR_line_MHz": 0.773}, "Ni1": {"Vzz_1e21_V_per_m2": 3.68, "asymmetry": 0.0, "isotope": "61Ni", "quadrupole_coupling_size_MHz": 14.4, "highest_NQR_line_MHz": 7.22}, "Ni2": {"Vzz_1e21_V_per_m2": 2.79, "asymmetry": 0.0, "isotope": "61Ni", "quadrupole_coupling_size_MHz": 10.9, "highest_NQR_line_MHz": 5.47}, "Sn": {"Vzz_1e21_V_per_m2": 24.3, "asymmetry": 0.0}, "Si": {"Vzz_1e21_V_per_m2": 5.19, "asymmetry": 0.0}}}, "structure": {"cell": {"a": 4.15, "c": 9.805}, "sites": [["Ca", "2d", "1/3", "2/3", 0.2547], ["Ni", "2d", "1/3", "2/3", 0.5332], ["Ni", "2d", "1/3", "2/3", 0.9575], ["Sn", "1a", 0, 0, 0], ["Si", "1b", 0, 0, 0.5]], "relaxed_in": "r²SCAN", "starting_structure": "a calculated one from the Open Quantum Materials Database"}, "ground_state": {"method": "r²SCAN", "program": "our DFT code", "energy_above_hull_meV_per_atom": 124, "magnetic_order": "none"}, "notes_on_the_results": {"notes": ["The gradient at Ni1 and Ni2 is less sure than the known error says. In our repeats of gradients over 0.3 × 10²¹ V/m² that passed our other checks, our DFT code's and VASP's sizes differed by over a quarter at 17 of 48 sites of Ni and 12 of 44 of Ir, against 4% of all others.", "At Ni1, Ni2, Sn and Si, a coarser mesh of k-points may change the gradient by up to a quarter, or by 0.04 × 10²¹ V/m² where it is small."]}, "run_times": {"this_property": ["Our DFT code, r²SCAN single point with electric field gradients, 2 runs (8 atoms): 11 s (3,087 k-points) and 12 s (1,575 k-points) on 16 vCPUs."]}}